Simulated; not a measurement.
{"formula": "AgCrZrS4", "space_group": "Imma", "property": "Bader charges", "method": {"name": "r²SCAN, with Bader's analysis of the density", "program": "our DFT code", "known_error": "In our tests on over 100 crystals, our DFT code's and VASP's mean charges of an element differed by 0.01 e in the median, and by about 0.3 e at most, in perchlorates, where our DFT code's match a calculation with all the electrons."}, "notes": ["Sites are numbered by element in the order of the structure's list, and are given only where an element's atoms differ by 0.05 e or more.", "A Bader charge is not an oxidation state: in a salt it's usually smaller, and in an alloy it also counts how the atoms share the space.", "Our own script averages the atoms' charges, and gives any maximum of the density on a bond between two like atoms of a non-metal or metalloid to those atoms.", "The remaining notes are on the crystal's structure and ground state.", "r²SCAN can choose the wrong magnetic order, or give one to a crystal that really has none."], "caution": "The crystal's structure or ground state is in some doubt; see the notes after the results.", "structure": {"cell": {"a": 7.368, "b": 7.526, "c": 10.385}, "sites": [["Ag", "4e", 0, 0.25, 0.6387], ["Cr", "4c", 0.25, 0.25, 0.25], ["Zr", "4a", 0, 0, 0], ["S", "8h", 0, 0.0365, 0.2457], ["S", "8i", 0.2371, 0.25, 0.0137]], "relaxed_in": "r²SCAN", "starting_structure": "a calculated one from the Materials Project"}, "values": {"mean_charges_e": {"Ag": 0.49, "Cr": 1.42, "Zr": 2.22, "S": -1.03}, "charges_of_unlike_sites_e": {"S1": -1.0, "S2": -1.06}, "mean_basin_volumes_Å3": {"Ag": 21.3, "Cr": 10.0, "Zr": 12.5, "S": 25.0}}, "ground_state": {"method": "r²SCAN", "program": "our DFT code", "energy_above_hull_meV_per_atom": 6, "magnetic_order": "antiferromagnetic"}, "notes_on_the_results": {"notes": ["The remaining notes are on the crystal's structure and ground state.", "The crystal's relaxation began in space group Ima2 with 14 atoms in the primitive cell, and ended within 0.03 Å of the higher symmetry of space group Imma.", "Learned potentials relaxed some other structures of this formula and put them higher, and DFT didn't calculate them, so one may still be lower.", "Without a U, the gap in r²SCAN of a compound with moments on an open d shell can be several times too narrow."]}, "run_times": {"this_property": ["Our DFT code, r²SCAN single point with Bader charges (28 atoms, 64 k-points, spin-polarised): 45 s on 16 vCPUs (AMD EPYC)."]}}